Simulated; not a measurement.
{"formula": "CsKCeF6", "space_group": "P-31c", "property": "relaxed structure and formation energy", "method": {"name": "r²SCAN", "program": "dft", "known_error": "On oxides and halides in our tests, it missed measured formation enthalpies by 0.07 eV per atom and volumes by 1% on average. Its competing phases and elements may have used any of our builds. Put on one zero, their energies agreed within 0.13 meV per atom in nine of ten, but about one magnetic run in fifty ended in another state."}, "notes": ["The hull is built from a list of measured and predicted phases of these elements, in the same method. Most of those were relaxed by a learned potential and then loosely by DFT, which in a few left the potential's cell as it was.", "The formation energy is relative to bcc Cs, bcc K, fcc Ce and F₂ molecules.", "Our list of phases has no other structure of this formula, so none was compared.", "The gap of a halide in r²SCAN is typically 25 to 35% too narrow, by our tests."], "values": {"formation_energy_eV_per_atom": -3.575, "energy_above_hull_meV_per_atom": 56, "cohesive_energy_eV_per_atom": 4.77, "band_gap_eV": 3.58, "gap_is_direct": true, "least_direct_gap_eV": 3.58, "density_g_per_cm3": 3.21, "volume_Å3_per_atom": 24.5, "magnetic_order": "none", "dimensions_of_bonding": 3, "is_polar": false, "nearest_neighbours_Å": {"Ce–F": 2.17, "K–F": 2.66, "Cs–F": 3.03}, "neighbours": {"Cs": "6 F at 3.03 Å [CsF₆ octahedron]", "K": "6 F at 2.66 Å", "Ce": "6 F at 2.17 Å [CeF₆ octahedron, angles 83 to 93°]", "F": "1 Ce at 2.17 Å, 1 K at 2.66 Å and 1 Cs at 3.03 Å"}, "shortest_distances_of_other_pairs_Å": {"K–Ce": 3.85}, "lowest_mixture_of_other_formulas": [{"formula": "Cs2CeF6", "space_group": "P-62m", "share_of_atoms": 0.5, "formation_energy_eV_per_atom": -3.614, "structure_is_by_analogy": true}, {"formula": "K2CeF6", "space_group": "P-62m", "share_of_atoms": 0.5, "formation_energy_eV_per_atom": -3.648, "structure_is_from": "the Materials Project"}], "energy_above_that_mixture_meV_per_atom": 56}, "structure": {"cell": {"a": 6.671, "c": 11.44}, "sites": [["Cs", "2b", 0, 0, 0], ["K", "2c", "1/3", "2/3", 0.25], ["Ce", "2d", "2/3", "1/3", 0.25], ["F", "12i", 0.053, 0.4011, 0.6475]], "relaxed_in": "r²SCAN", "before_relaxation": {"source": "a calculated one from the Alexandria database", "space_group": "P-31c", "cell": {"a": 6.818, "c": 10.764}, "sites": [["Cs", "2b", 0, 0, 0], ["K", "2c", "1/3", "2/3", 0.25], ["Ce", "2d", "2/3", "1/3", 0.25], ["F", "12i", 0.0564, 0.4032, 0.6425]]}}, "notes_on_the_results": {"notes": ["DFT reaches this structure both by itself and after a learned potential has taken the relaxation's first steps. No distortion of lower symmetry was looked for, except any that an order of spins or orbitals brings, so the crystal may be unstable against one.", "No moments survive from a start with parallel spins.", "The band gap is direct, at Γ. The conduction bands are as low at M, to within 0.01 eV."]}, "run_times": {"relaxation_and_ground_state": ["The learned potential PET-MAD, first guess at the structure, which DFT may not use (18 atoms): 15 s on 4 vCPUs (AMD EPYC).", "r²SCAN single point, 3 runs (18 atoms): from 20 s (32 k-points, spin-polarised) to 29 s (144 k-points) on 4 vCPUs (Intel Xeon), summing to 69 s.", "r²SCAN relaxation (18 atoms, 32 k-points, 4 steps): 10 s on 16 vCPUs (AMD EPYC).", "r²SCAN relaxation (18 atoms, 18 k-points, 6 steps): 23 s on 4 vCPUs (AMD EPYC).", "r²SCAN single point with band energies (18 atoms, 32 k-points, bands at 24 k-points): 6 s on 16 vCPUs (AMD EPYC).", "r²SCAN single point with band energies (18 atoms, 32 k-points, bands at 9 k-points): 18 s on 4 vCPUs (Intel Xeon).", "Together these used 13 vCPU-minutes."]}}